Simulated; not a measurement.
{"formula": "CsFeMoF6", "space_group": "Imma", "property": "a calculation that gave no result", "of": {"calculation": "magnetocrystalline anisotropy", "settings": {"functional": "r2SCAN", "self-consistent": false}}, "method": {"name": "magnetocrystalline anisotropy, for the crystal as relaxed in r²SCAN+U (U = 2.5 eV on Fe and 2.7 eV on Mo)", "program": "dft"}, "notes": ["The remaining notes are on the crystal's structure and ground state.", "The gap in r²SCAN+U may be too narrow, but a U on Mo or W can also open a gap in a crystal that is really a metal.", "r²SCAN+U can choose the wrong magnetic order, or give one to a crystal that really has none."], "caution": "The crystal's structure or ground state is in some doubt; see the notes after the results.", "structure": {"cell": {"a": 7.447, "b": 7.688, "c": 10.862}, "sites": [["Cs", "4e", 0, 0.25, 0.6056], ["Fe", "4c", 0.25, 0.25, 0.25], ["Mo", "4a", 0, 0, 0], ["F", "4e", 0, 0.25, 0.3135], ["F", "4e", 0, 0.25, 0.9254], ["F", "16j", 0.2043, 0.0497, 0.1215]], "relaxed_in": "r²SCAN+U (U = 2.5 eV on Fe and 2.7 eV on Mo)", "starting_structure": "a calculated one from the Alexandria database"}, "ground_state": {"method": "r²SCAN+U", "program": "dft", "energy_above_hull_meV_per_atom": 0, "magnetic_order": "ferrimagnetic", "kind_of_order_is_decided_in_this_method": false}, "notes_on_the_results": {"notes": ["The anisotropy is not settled, since the spins' response to spin–orbit coupling comes out unstable. An unstable response may be the method's fault, or the calculated collinear order may be no minimum.", "The remaining notes are on the crystal's structure and ground state.", "The magnetic order is undecided, since the lowest states are too close to rank with confidence.", "The gap depends on the order: in r²SCAN+U and on the same k-points, another state, with opposed spins and no net moment, has a gap that is 0.05 eV wider."]}, "run_times": {"this_calculation": ["r²SCAN single point with force-theorem magnetic anisotropy, stopped by an error, 3 runs (18 atoms, 3×3×3 k-mesh, spin-polarised): 26 to 92 s each on 16 vCPUs, summing to 2.6 min."]}}